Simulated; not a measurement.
{"formula": "ZrAs", "space_group": "P6_3/mmc", "property": "relaxed structure and formation energy", "method": {"name": "r²SCAN", "program": "dft", "known_error": "On compounds other than oxides and halides in our tests, it missed measured formation enthalpies by 0.06 eV per atom and volumes by 1.6% on average. Its competing phases and elements may have used any of our builds. Put on one zero, their energies agreed within 0.13 meV per atom in nine of ten, but about one magnetic run in fifty ended in another state."}, "notes": ["A learned potential took the relaxation's first steps, and DFT finished it. No distortion of lower symmetry was looked for, except any that an order of spins or orbitals brings, so the crystal may be unstable against one.", "The hull is built from a list of measured and predicted phases of these elements, in the same method. Most of those were relaxed by a learned potential and then loosely by DFT, which in a few left the potential's cell as it was.", "In our tests the cohesive energies of 22 transition metals missed by 0.4 eV per atom on average, and a compound carries its elements' errors in proportion.", "The states at the Fermi level are averaged over about 0.1 eV.", "A label such as As1 counts that element's sites, in the structure's order.", "The formation energy is relative to ω-Zr (lower in r²SCAN than its usual form) and black As (not its usual form)."], "caution": "Some of these results are doubtful; see the notes after them.", "values": {"formation_energy_eV_per_atom": -1.332, "energy_above_hull_meV_per_atom": 0, "cohesive_energy_eV_per_atom": 5.61, "band_gap_eV": 0.0, "states_at_fermi_level_per_eV_per_atom": 0.34, "unenhanced_sommerfeld_coefficient_mJ_per_K2_per_mol_of_atoms": 0.8, "density_g_per_cm3": 6.73, "volume_Å3_per_atom": 20.49, "magnetic_order": "none", "dimensions_of_bonding": 3, "is_polar": false, "nearest_neighbours_Å": {"Zr–As": 2.68}, "neighbours": {"Zr": "6 As (3 at 2.68 and 3 at 2.80 Å) and 10 Zr (1 at 3.44, 3 at 3.74 and 6 at 3.83 Å) [ZrAs₆ octahedron]", "As1": "6 Zr at 2.68 Å", "As2": "6 Zr at 2.80 Å"}, "lowest_mixture_of_other_formulas": [{"formula": "Zr4As3", "space_group": "I-43d", "share_of_atoms": 0.7, "formation_energy_eV_per_atom": -1.176, "structure_is_by_analogy": true}, {"formula": "ZrAs2", "space_group": "Pnma", "share_of_atoms": 0.3, "formation_energy_eV_per_atom": -0.959, "structure_is_from": "the Materials Project"}], "energy_above_that_mixture_meV_per_atom": -221}, "measured": ["Measured at an unlisted temperature: a = 3.804 Å and c = 12.867 Å (Wyckoff, Crystal Structures, volume 1, 1963; COD 9008970). The relaxed volume is 1.7% larger. In the measured cell, the relaxed fractional coordinates put every atom within 0.01 Å of its measured place.", "Measured: band gap 0 eV (metallic, no gap).", "Measured: volume 20.16 Å³/atom (diffraction)."], "structure": {"cell": {"a": 3.832, "c": 12.89}, "sites": [["Zr", "4f", "1/3", "2/3", 0.6168], ["As", "2a", 0, 0, 0], ["As", "2c", "1/3", "2/3", 0.25]], "relaxed_in": "r²SCAN", "before_relaxation": {"source": "a measured one from the Crystallography Open Database", "space_group": "P6_3/mmc", "cell": {"a": 3.804, "c": 12.867}, "sites": [["Zr", "4f", "1/3", "2/3", 0.617], ["As", "2a", 0, 0, 0], ["As", "2c", "1/3", "2/3", 0.25]]}}, "notes_on_the_results": {"notes": ["Through its 6 As, Zr shares a face with 1 Zr, edges with 9 Zr, and corners with 9 Zr (Zr–As–Zr 133 to 180°).", "Learned potentials relaxed some other structures of this formula and put them higher, and DFT didn't calculate them, so one may still be lower. Of those with another symmetry than this one, the nearest is in space group Fm-3m, and is estimated to lie about 60 meV per atom higher.", "The relaxed crystal is itself among the listed phases, one from the Materials Project, and the Materials Project or the COD lists a sample in its space group.", "No lower state came from starting with parallel spins."]}, "run_times": {"relaxation_and_ground_state": ["r²SCAN single point, 5 runs (8 atoms): from 6 s (243 k-points, light settings) to 13 s (676 k-points) on 4 vCPUs (AMD EPYC), summing to 44 s.", "r²SCAN relaxation (8 atoms, 300 k-points, 4 steps): 12 s on 4 vCPUs (AMD EPYC).", "r²SCAN single point with band energies (8 atoms, 300 k-points, bands at 123 k-points): 17 s on 4 vCPUs (AMD EPYC).", "Together these used 4.9 vCPU-minutes."]}}